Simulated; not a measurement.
{"formula": "Nb5Ru6In", "space_group": "P2/m", "property": "orbital make-up of the electronic states", "method": {"name": "r²SCAN, with Löwdin's projections of the states", "program": "our DFT code", "known_error": "In our tests on 61 crystals, our DFT code and VASP agreed within 0.05 eV on a centre and 1 point on a share nine times in ten, but another choice of orbitals often changes a share by 10 to 60% of itself, and typically moves a centre by 0.1 eV, or by 0.3 for an early metal's d and 0.7 for a metal's p."}, "notes": ["Our DFT code projects the states on free atoms' orbitals, made orthogonal by Löwdin's method, and our own script averages over energy, so counts and shares are approximate.", "A shell's centre is the mean energy of the middle 80% of its filled states, over all its element's atoms, and its marks are the means around their 10% and 90% points. Its count includes its share of the bonds, so a formally empty shell has one too.", "Energies are from the Fermi level, and states are counted down to −12 eV, or −17 for Nb 4d, In 5s and In 5p. A shell may have gaps between its marks, so its centre is a mean and needn't be a level. Weight in a distant band can pull a mark far out, and the centre too.", "Densities of states are of both spins, and are converged to about 5%, except beside narrow peaks and in dips. Those at the Fermi level are averaged over about 0.1 eV, so beside a steep edge they take in its tail.", "The rest of the states lies in shells that aren't named, such as most elements' outer s, or in no orbital, as between the atoms. Most metals' empty p shells aren't projected on, so their neighbours' counts and shares take in part of that weight.", "These states are calculated without spin–orbit coupling, which would split In 5p."], "structure": {"cell": {"a": 4.552, "b": 6.178, "c": 6.974, "beta": 103.78}, "sites": [["Nb", "1a", 0, 0, 0], ["Nb", "2m", 0.3169, 0, 0.673], ["Nb", "2n", 0.3212, 0.5, 0.675], ["Ru", "2j", 0.5, 0.2456, 0], ["Ru", "4o", 0.1947, 0.2514, 0.3486], ["In", "1b", 0, 0.5, 0]], "relaxed_in": "r²SCAN", "starting_structure": "a calculated one from the Alexandria database"}, "values": {"filled_shells": {"Nb 4d": {"electrons_per_atom": 4.0, "centre_eV": -3.31, "lower_mark_eV": -5.2, "upper_mark_eV": -0.8}, "Ru 4d": {"electrons_per_atom": 7.3, "centre_eV": -3.12, "lower_mark_eV": -4.9, "upper_mark_eV": -1.3}, "In 5s": {"electrons_per_atom": 1.0, "centre_eV": -7.24, "lower_mark_eV": -8.4, "upper_mark_eV": -2.4}, "In 5p": {"electrons_per_atom": 2.3, "centre_eV": -3.83, "lower_mark_eV": -5.8, "upper_mark_eV": -1.1}}, "states_at_the_fermi_level_per_eV_per_atom": 0.82, "mean_states_per_eV_per_atom_in_ranges_from_the_fermi_level": {"−1.5 to 0 eV": 0.54, "−0.3 to 0 eV": 0.69, "0 to 0.3 eV": 0.89, "0 to 1.5 eV": 1.23}, "shares_at_the_fermi_level_percent": {"Nb 4d": 46, "Ru 4d": 44, "In 5p": 3, "the rest": 8}, "states_at_the_fermi_level_per_eV_per_atom_of_its_element": {"Nb 4d": 0.89, "Ru 4d": 0.72, "In 5s": 0.027, "In 5p": 0.25}}, "ground_state": {"method": "r²SCAN", "program": "our DFT code", "energy_above_hull_meV_per_atom": 64, "magnetic_order": "none"}, "notes_on_the_results": {"notes": ["Within 1.5 eV of the Fermi level the density of states, per eV and atom and averaged over about 0.1 eV, is highest (1.49) at +1.00 eV. Within 1.5 eV of the Fermi level it is lowest (0.27) at −0.65 eV."]}, "run_times": {"this_property": ["Our DFT code, r²SCAN single point with density of states (12 atoms, 288 k-points, 1,650-point k-mesh for the density of states): 53 s on 16 vCPUs (Intel Xeon)."]}}